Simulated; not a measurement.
{"formula": "BeZnSi2P4", "space_group": "I-4", "property": "point defect", "of": {"defect": "Si vacancy", "site": ["Si", "2b", 0, 0, 0.5]}, "method": {"name": "r²SCAN supercell at one k-point, searched from several starting structures in PBEsol, corrected for its size, and set against HSE06's band edges", "program": "VASP 6.6.1, with our DFT code for the band edges and the permittivity, and pydefect 0.10.1 for the correction", "known_error": "This sort of defect wasn't checked systematically, but donors' levels deeper than 0.1 eV were 0.4 eV from measured ones on average, and anion vacancies' 0.6 eV; formation energies were 0.5 eV off for Schottky and Frenkel pairs, nearly all in halides, and a like calculation of neutral oxygen vacancies was 0.8 eV off."}, "notes": ["The remaining notes are on the crystal's structure and ground state.", "The gap in r²SCAN is typically 20 to 30% too narrow, by our tests."], "caution": "Some of these results are doubtful; see the notes after them.", "structure": {"cell": {"a": 5.242, "c": 10.356}, "sites": [["Be", "2a", 0, 0, 0], ["Zn", "2c", 0, 0.5, 0.25], ["Si", "2b", 0, 0, 0.5], ["Si", "2d", 0, 0.5, 0.75], ["P", "8g", 0.2372, 0.2519, 0.8803]], "relaxed_in": "r²SCAN", "starting_structure": "a calculated one from the Open Quantum Materials Database"}, "values": {"host_band_gap_eV": 1.97, "stable_charges": [2, 1, 0, -3], "further_charges_may_be_stable": true, "transition_levels": [{"charges": "+2/+1", "above_valence_band_eV": 0.43, "below_conduction_band_eV": 1.54}, {"charges": "+1/0", "above_valence_band_eV": 0.68, "below_conduction_band_eV": 1.29}, {"charges": "0/-3", "above_valence_band_eV": 1.94, "below_conduction_band_eV": 0.03}], "formation_energy_with_fermi_level_at_valence_band_top_eV": {"+2": 1.37, "+1": 1.8, "0": 2.48, "-1": 4.77, "-2": 6.43, "-3": 8.3, "-4": 10.56}, "formation_energy_with_fermi_level_in_mid_gap_eV": 2.48, "growth_for_these_energies": {"favours_the_defect": "most", "chemical_potentials_from_elements_at_0_K_eV": {"Si": -0.61}, "in_equilibrium_with": ["the phases into which the crystal would decompose, in its place", "solid BeSiP₂ from the Materials Project", "solid BeP₂ from the Materials Project"]}, "opposite_growth": {"chemical_potentials_from_elements_at_0_K_eV": {"Si": 0.0}, "in_equilibrium_with": ["the phases into which the crystal would decompose, in its place", "elemental Si"], "adds_to_formation_energy_eV": 0.61}, "unpaired_electrons": {"+2": 0, "+1": 1, "0": 0, "-3": 1}, "capture_of_a_carrier": {"charge_before": 1, "captures": "electron", "zero_phonon_line_eV": 1.29, "relaxation_energy_eV": 0.52, "mean_phonon_energy_meV": 25, "huang_rhys_factor": 20.6, "classical_barrier_to_nonradiative_capture_eV": 0.29, "emission_peak_if_radiative_eV": 0.78, "emission_width_at_300_K_eV": 0.4}}, "ground_state": {"method": "r²SCAN", "program": "our DFT code", "energy_above_hull_meV_per_atom": 10, "magnetic_order": "none"}, "notes_on_the_results": {"notes": ["Charges from +2 to −4 were calculated, in a supercell of 48 atoms whose images lie 9.8 Å apart. There, at one mean-value k-point, away from Γ, VASP relaxed 41 defect structures with PBEsol, and then, with r²SCAN, the best at each charge that the defect held. A relaxation stops, often at its first step in the second functional, once it is predicted to gain under 4 meV more in the first or 8 meV in the second, and that gain is counted. One that runs out of steps may have up to 50 meV left. The size correction (after Kumagai and Oba) uses a static permittivity of 10.5 to 10.8 by axis. Of two sites it is on the one that is lowest at a charge of −4, by 0.30 eV in PBEsol. Its other charges were started only there, and on another site its levels may differ.", "Aligned by the mean electrostatic potential, HSE06's valence-band top lies 0.33 eV below r²SCAN's, and its conduction-band bottom 0.07 eV above r²SCAN's, whose gap is 1.58 eV with the supercell's settings. Unless it is said below, a deep level stays put while those edges move, so its depth changes by that edge's shift.", "The level (0/−3) takes more than one electron at once (negative U), and there the charge −1 lies 0.35 eV higher and −2 lies 0.07 eV higher.", "At a charge of −3, with one unpaired electron and 54% of the atoms' spin on two P, its 4 nearest P (at first 2.26 Å away) move about 0.1 Å inwards. At a charge of 0, one P atom nearby moves 2.3 Å, into the empty site, and then has 3 P at 2.24 Å. At a charge of +1, with one unpaired electron and 46% of the atoms' spin on one Si, one P atom nearby moves 2.2 Å, into the empty site, and then has 3 P at 2.23 to 2.26 Å. At a charge of +2, one P atom nearby moves 2.2 Å, into the empty site, and then has 3 P at 2.23 to 2.26 Å.", "These energies put the crystal 10 meV per atom above its competing phases of other formulas, which is within the functional's error, so it is taken as level with them, which narrows the chemical potentials' range or fixes them.", "At a charge of +1 the defect can capture an electron from the conduction-band bottom, which frees 1.29 eV. The atoms then move, by 6.0 amu^½ Å in mass-weighted distance, and give 0.52 eV to phonons, so the emission peaks at 0.78 eV. Of that relaxation, 0.03 eV is the correction for the cell's size, mostly for the ions' polarisation beyond it. The motion and its forces are only those within the cell. By the forces that set off that motion, the phonons' mean energy is 25 meV, and so the Huang–Rhys factor is 21. That makes the band 0.27 eV wide at half its height in the cold, and 0.40 eV at 300 K. The two states' parabolas cross 0.29 eV up, which is the classical barrier to capture without light. Any error in HSE06's gap passes into these energies. Stiff modes rule the phonons' mean energy, so the Huang–Rhys factor is a lower bound. In our tests in GaN, this method's emission peaks were 0.15 to 0.9 eV too low.", "At a charge of −2 or above, the vacancy's holes can bond the anions around it in many ways. So further starting structures brought those anions together, or moved one towards the empty site. The most promising new structures, if any, were also relaxed in r²SCAN, and count where it finds them clearly lower. A still lower one isn't ruled out. That near the conduction-band bottom, and at so high a charge, (0/−3) may not lie in the gap at all, given the error of the correction for the cell's size.", "The closed shell at a charge of −4 didn't come out stable, but may be, since in r²SCAN the size correction and the valence-band top's move to HSE06's come to over two thirds of its level's height.", "At a charge of −4, where it isn't stable, the last carriers may be the band's own, which only so small a cell holds near the defect. The size correction reaches 4.0 eV, so the energy at a charge of −3 and −4 is less sure. The level (0/−3) lies inside r²SCAN's own conduction band, and would leave the gap if it moved with that edge to HSE06's. At a charge of 0, +1 and +2 it has in effect become P on Si's site beside a vacancy of P. No barrier to that change was calculated, so a plain vacancy may persist, with other levels. Only the nearest neighbours are listed, so longer bonds may be left out."]}, "run_times": {"this_property": ["Our DFT code, r²SCAN single point (8 atoms, 75 k-points): 6 s on 4 vCPUs (AMD EPYC).", "Our DFT code, HSE06 single point with band energies (8 atoms, 75 k-points, bands at 4 k-points): 61 s on 16 vCPUs (AMD EPYC).", "Our DFT code, r²SCAN single point with band energies (8 atoms, 128 k-points, bands at 4 k-points): 9 s on 4 vCPUs (AMD EPYC).", "Our DFT code, r²SCAN DFPT Γ-point phonons, permittivity and Born charges with their ground state (8 atoms, 5×5×5 k-mesh, further k-points of its own for the field's response): 15 s on 16 vCPUs (AMD EPYC).", "pydefect, finite-size charge corrections, 46 runs: 2 to 4 s each on 4 vCPUs (AMD EPYC), summing to 1.8 min.", "Its runs, timed or not, include those on the perfect crystal, and any on an element, but not those behind its hull of competing phases."]}}